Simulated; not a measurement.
{"formula": "Sb2S3", "space_group": "R-3m", "property": "electric field gradients and quadrupole couplings", "method": {"name": "r²SCAN+rVV10", "program": "dft", "known_error": "In our tests on 74 crystals, 83 quadrupole couplings of various elements lay typically 10% from the measured ones, and within 25% four times in five, though small ones can be far off."}, "notes": ["The gradients are for atoms at rest. Vzz is the tensor's principal value of largest size. A coupling is the size of eQVzz/h, for the isotope's tabulated quadrupole moment Q (Stone, IAEA, INDC(NDS)-0833, 2021). A site's number counts its element's sites in the structure's order.", "Spin–orbit coupling is left out, which can move the gradients at and beside Sb. In our tests it moved some heavy elements' by next to nothing, and Bi's in Bi₂Se₃ by over half.", "The remaining notes are on the crystal's structure and ground state.", "Without spin–orbit coupling, a narrow gap in r²SCAN+rVV10 of a compound of Sb, Te, Hg or Tl can be too wide as well as too narrow."], "caution": "The crystal's structure or ground state is in some doubt; see the notes after the results.", "values": {"sites": {"Sb": {"Vzz_1e21_V_per_m2": -0.9, "asymmetry": 0.0, "Vzz_axis": "along c", "isotope": "121Sb", "quadrupole_coupling_size_MHz": 11.8, "highest_NQR_line_MHz": 3.54}, "S1": {"Vzz_1e21_V_per_m2": 4.55, "asymmetry": 0.0, "isotope": "33S", "quadrupole_coupling_size_MHz": 7.63, "highest_NQR_line_MHz": 3.82}, "S2": {"Vzz_1e21_V_per_m2": -3.27, "asymmetry": 0.0, "isotope": "33S", "quadrupole_coupling_size_MHz": 5.49, "highest_NQR_line_MHz": 2.74}}}, "structure": {"cell": {"a": 3.891, "c": 27.869}, "sites": [["Sb", "6c", 0, 0, 0.3983], ["S", "3a", 0, 0, 0], ["S", "6c", 0, 0, 0.2172]], "relaxed_in": "r²SCAN+rVV10", "starting_structure": "a calculated one from the Alexandria database"}, "ground_state": {"method": "r²SCAN+rVV10", "program": "dft", "energy_above_hull_meV_per_atom": 76, "magnetic_order": "none"}, "notes_on_the_results": {"notes": ["By Löwdin's projections, Sb's p orbital along the axis of Vzz holds 0.78 electrons, and the two across it 0.77 each on average. These counts move charge from anions to cations, so they compare only between sites with like neighbours, and to about 0.03 electron. In our tests an imbalance of under 0.2 electron followed the gradient poorly.", "The remaining notes are on the crystal's structure and ground state.", "The crystal lies 76 meV per atom above another structure of this formula, one from the Materials Project in space group Pnma, whose strongest bonds, judged by their lengths, form chains."]}, "run_times": {"this_property": ["r²SCAN+rVV10 single point with electric field gradients (5 atoms, 432 k-points): 8 s on 4 vCPUs (AMD EPYC).", "r²SCAN+rVV10 single point (5 atoms, 432 k-points): 8 s on 4 vCPUs (AMD EPYC).", "Together these used 64 vCPU-seconds."]}}